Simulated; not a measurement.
{"formula": "Ba2La2Sb2O", "space_group": "I4/mmm", "property": "electric field gradients and quadrupole couplings", "method": {"name": "r²SCAN+rVV10", "program": "dft", "known_error": "In our tests on 74 crystals, none a known magnet or with a U, 83 quadrupole couplings lay typically 10% from the measured ones, but small ones can be far off, and in four salts with nearly degenerate d orbitals Fe's Mössbauer splittings were mostly 1.6 to 3 times too large."}, "notes": ["The gradients are for atoms at rest. Vzz is the tensor's principal value of largest size. A coupling is the size of eQVzz/h, for the isotope's tabulated quadrupole moment Q (Stone, IAEA, INDC(NDS)-0833, 2021).", "Spin–orbit coupling is left out, which can move the gradients at and beside Sb. In our tests it moved some heavy elements' by next to nothing, and Bi's in Bi₂Se₃ by over half.", "The gradients are those of the magnetic state, whose order, uneven filling of the orbitals or slight distortion can give a site a gradient or an asymmetry that the structure's symmetry forbids. Where it makes a site's atoms differ, the largest is given. An NQR line leaves out the hyperfine field of that order, which would split it."], "caution": "Some of these results are doubtful; see the notes after them.", "values": {"sites": {"Ba": {"Vzz_1e21_V_per_m2": 2.69, "asymmetry": 0.0, "isotope": "137Ba", "quadrupole_coupling_size_MHz": 15.4, "highest_NQR_line_MHz": 7.68}, "La": {"Vzz_1e21_V_per_m2": -16.6, "asymmetry": 0.18, "isotope": "139La", "quadrupole_coupling_size_MHz": 82.8, "highest_NQR_line_MHz": 17.7}, "Sb": {"Vzz_1e21_V_per_m2": -0.06, "asymmetry": 0.0, "Vzz_axis": "along c (towards a neighbouring Ba)", "isotope": "121Sb", "quadrupole_coupling_size_MHz": 0.726, "highest_NQR_line_MHz": 0.218}, "O": {"Vzz_1e21_V_per_m2": 4.44, "asymmetry": 0.0, "isotope": "17O", "quadrupole_coupling_size_MHz": 2.75, "highest_NQR_line_MHz": 0.824}}}, "structure": {"cell": {"a": 4.927, "c": 18.624}, "sites": [["Ba", "4e", 0, 0, 0.1758], ["La", "4c", 0, 0.5, 0], ["Sb", "4e", 0, 0, 0.3712], ["O", "2a", 0, 0, 0]], "relaxed_in": "r²SCAN+rVV10", "starting_structure": "a guess, made by putting other elements into another crystal's structure, and relaxing or resizing it with learned potentials"}, "ground_state": {"method": "r²SCAN+rVV10", "program": "dft", "energy_above_hull_meV_per_atom": 18, "magnetic_order": "ferromagnetic", "kind_of_order_is_decided_in_this_method": false}, "notes_on_the_results": {"notes": ["At Sb, a coarser mesh of k-points changes the gradient by 13%.", "By Löwdin's projections, Sb's p orbital along the axis of Vzz holds 1.30 electrons, and the two across it 1.30 each on average. These counts move charge from anions to cations, so they compare only between sites with like neighbours, and to about 0.03 electron. In our tests an imbalance of under 0.2 electron followed the gradient poorly.", "At Ba, La and O, a coarser mesh of k-points may change the gradient by up to a quarter, or by 0.04 × 10²¹ V/m² where it is small.", "The remaining notes are on the crystal's structure and ground state.", "DFT often gives a metal weak moments that the real one lacks, so this one's may not be real."]}, "run_times": {"this_property": ["r²SCAN+rVV10 single point with electric field gradients, 2 runs (7 atoms, spin-polarised): 41 s (972 k-points) and 68 s (1,728 k-points) on 16 vCPUs (AMD EPYC).", "r²SCAN+rVV10 single point (7 atoms, 392 k-points, spin-polarised): 28 s on 16 vCPUs (AMD EPYC).", "Together these used 37 vCPU-minutes."]}}